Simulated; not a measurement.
{"formula": "C13H12ClN3O4", "space_group": "C2/c", "property": "refractive index and optical absorption", "method": {"name": "r²SCAN+rVV10 by independent particles, moved to HSE06's gap, without excitons, local fields, phonons or spin–orbit coupling", "program": "dft", "known_error": "In our tests on three crystals of molecules or rare-gas atoms the refractive index was 6 to 9% too high, partly because their relaxed cells are denser than the measured ones."}, "notes": ["Local fields, which are strong in a molecule or a molecular ion, would lower the index most along its bonds, and can halve the birefringence, though they hardly changed a carbonate's.", "The onsets rest on HSE06's gap, which is too narrow in such crystals, and leave out excitons, which lower a real edge and so take back much of that error, or reverse it. In our two tests, that gap lay 0.3 and 0.4 eV above the measured edge of absorption.", "Coordinates of k are in the reciprocal axes of the conventional cell."], "caution": "The crystal's structure or ground state is in some doubt; see the notes after the results.", "structure": {"cell": {"a": 14.938, "b": 13.266, "c": 6.441, "beta": 101.27}, "sites": [["C", "4e", 0, 0.1649, 0.25], ["C", "8f", 0.0826, 0.0058, 0.2858], ["C", "8f", 0.0829, 0.1136, 0.2845], ["C", "8f", 0.1635, 0.0484, 0.8218], ["C", "8f", 0.1687, 0.1631, 0.3178], ["C", "8f", 0.2469, 0.0024, 0.356], ["C", "8f", 0.2483, 0.1101, 0.3511], ["H", "4e", 0, 0.2469, 0.25], ["H", "4e", 0, 0.8811, 0.25], ["H", "8f", 0.1136, 0.4895, 0.0772], ["H", "8f", 0.1618, 0.13, 0.8226], ["H", "8f", 0.1694, 0.2449, 0.3172], ["H", "8f", 0.1714, 0.378, 0.0704], ["H", "8f", 0.1863, 0.352, 0.625], ["O", "8f", 0.0213, 0.3933, 0.5817], ["O", "8f", 0.0776, 0.2672, 0.8353], ["N", "4e", 0, 0.9578, 0.25], ["N", "8f", 0.1734, 0.4517, 0.1085], ["Cl", "4e", 0, 0.669, 0.25]], "relaxed_in": "r²SCAN+rVV10", "starting_structure": "a measured one from the Crystallography Open Database"}, "values": {"refractive_index_at_long_wavelengths": 2.02, "electronic_permittivity": 4.09, "refractive_index_at_589_nm": 2.33, "refractive_index_at_589_nm_by_polarisation": {"along c": 1.57, "along b": 1.93, "perpendicular to the bc plane": 3.18}, "birefringence_at_long_wavelengths": 0.984, "birefringence_at_589_nm": 1.611, "abbe_number": null, "onset_of_direct_absorption_at_1_per_μm_eV": 2.73, "onset_above_band_gap_eV": 0.22, "onset_of_direct_absorption_at_10_per_μm_eV": 2.75, "direct_absorption_at_589_nm_per_μm": 0, "efficiency_of_an_ideal_solar_cell_0.5_μm_thick_by_direct_absorption_percent": 7.1}, "ground_state": {"method": "r²SCAN+rVV10", "program": "dft", "energy_above_hull_meV_per_atom": 426, "magnetic_order": "none"}, "notes_on_the_results": {"notes": ["Every transition is moved up by 0.61 eV, which makes the least direct gap 2.51 eV, as in HSE06. That is also its band gap, to within 0.02 eV.", "The transition across r²SCAN+rVV10's least direct gap, at the zone-boundary point k = (0.5, 0.5, 0), is forbidden or nearly so: its Kane energy 2|p|²/m is under 0.01 eV. The first transition at that point whose mean Kane energy is 1 eV or more lies 0.27 eV higher.", "Some polarisation reaches 1 per μm at 2.72 eV, and each has done so by 3.36 eV. But they don't all reach it at once until 4.31 eV.", "Up to 10 eV, the mean ε₂, smoothed by 0.1 eV, has 7 peaks, of which the lowest in energy and the most prominent are 12 at 2.9 eV, 7.2 at 4.8 eV, 2.0 at 6.7 eV and 1.9 at 8.4 eV.", "The mean index rises by 0.6286 from 656 to 486 nm, for an Abbe number of 2.1, which doesn't count, since the crystal absorbs at or near those wavelengths.", "Sunlight (AM1.5G) offers 6.2 mA/cm² above the band gap of 2.50 eV, of which a film 500 nm thick on a mirror, with no reflection at its front, absorbs 3.5. With only the radiative loss of a perfect absorber with that gap, a film's efficiency would be 7.1%.", "The remaining notes are on the crystal's structure and ground state.", "Its volume ends 6% smaller than in the measured structure from which it began. The calculation leaves out thermal and zero-point expansion.", "In our tests on crystals of molecules, so narrow a gap in r²SCAN+rVV10 was typically 25 to 40% narrower than HSE06's, which may itself be too narrow."]}, "run_times": {"this_property": ["HSE06 single point with band energies (66 atoms, 16 k-points, bands at 1 k-point): 61 s on 32 vCPUs (Intel Xeon).", "r²SCAN+rVV10 single point with independent-particle optics (66 atoms, 30 k-points, 15-point k-mesh for the optics, 265 bands, k·p interpolation between the k-points): 83 s on 16 vCPUs (Intel Xeon).", "r²SCAN+rVV10 single point with independent-particle optics (66 atoms, 30 k-points, 1 k-point for the optics, 85 empty bands): 37 s on 16 vCPUs (Intel Xeon).", "Together these used 65 vCPU-minutes."]}}